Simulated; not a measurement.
{"material": "amorphous Al₀.₉Hf₀.₁O₁.₅₅ on GaN", "family": "amorphous insulators on GaN and silicon carbide", "design": {"channel": "GaN", "host": "Al", "guest": "Hf", "share": 0.1, "nitrogen": 0}, "what": "one cell of amorphous Al₀.₉Hf₀.₁O₁.₅₅", "formula": "Al42Hf5O73", "method": "Quenched from the melt with the learned potential PET-MAD, which also gave the vibrations, and relaxed with its cell in r²SCAN (our DFT code). The gap with vibrations is from one snapshot, so its difference from the gap at rest is noisy. A gap is at Γ. It passes over one filled level for every 20 anions, and up to as many empty ones that are spread over fewer than ten atoms. Our DFT code is version 0.2.0, and VASP is version 6.6.1, in our patched build r10. PET-MAD gives forces in two ways, as the gradient of its energy and by a quicker direct prediction, which needn't agree with it. This cell was quenched with the gradient, and the glasses in the method's own check against measurements with the direct forces. The optical permittivity is from r²SCAN in VASP.", "check_against_measurements": {"summary": "Barriers for holes were compared with 18 photoemission values from three groups, mostly of simple oxides on GaN. A change of insulator within one group's values was 0.63 eV off, against 1.03 eV for predicting no change, but among the metal oxides alone it was hardly better than predicting no change. Barriers for electrons failed the same check (1.6 eV off, no better than no change), and oxynitrides, the interface's own dipole and the other properties are unchecked.", "properties": {"barrier for holes": {"bar": "missed, with an error in a change of 0.63 eV, where 0.5 was allowed and predicting no change gives 1.03", "least_change_taken_as_resolved": "0.65 eV"}}, "failed": {"barrier for electrons": "an error in a change of 1.63 eV, against a bar of 0.50 and 1.60 for predicting no change"}}, "known_limit": "Against 12 measured cases on GaN and SiC, ten of this method's conduction edges were within about 0.8 eV, as often high as low. MgO's was about 3 eV too low, and that of an oxide of Al and Ti 1.5 eV too high. So a change in the barrier for electrons between insulators was no better than predicting none.", "caveats": ["By our own rule, a cell is partly crystallised if its cations' strongest Bragg peak is over half a perfect crystal's. Glassy ones have 0.15 to 0.4 of it, and some lie between.", "The hybrid's gaps of these glasses can miss those of real films by about 2 eV either way. Silica's is 9.9 eV against a measured 8.9 (Afanas'ev and Stesmans, 2000), and MgO's barriers on GaN are 2.3 eV for holes and 0.1 for electrons, against a measured 1.2 and 2.8 (Supardan and colleagues, 2019)."], "quench_ps": 14.1, "partly_crystallised": false, "density_g_cm3": 3.897, "optical_permittivity_zz": 2.902, "gap_ev": {"r2scan": 4.638, "hse06": 5.705, "dielectric_dependent_pbe0": 7.393, "dielectric_dependent_pbe0_with_vibrations": 7.092}, "cations": {"Al": {"anions_around": 4.69, "median_bond_angstrom": 1.824}, "Hf": {"anions_around": 6.2, "median_bond_angstrom": 2.069}}, "largest_force_left_ev_angstrom": 0.032, "structure_from_learned_potential": {"lattice_angstrom": [[11.139, 0.0, 0.0], [0.0, 11.139, 0.0], [0.0, 0.0, 11.139]], "sites_fractional": [["O", 0.5226, 0.4281, 0.6229], ["Al", 0.3504, 0.8832, 0.7806], ["O", 0.7113, 0.6153, 0.4895], ["O", 0.3385, 0.1981, 0.6774], ["Al", 0.866, 0.8608, 0.0856], ["O", 0.2548, 0.539, 0.9702], ["Al", 0.4788, 0.8531, 0.4991], ["O", 0.3016, 0.8726, 0.3938], ["O", 0.6824, 0.1386, 0.3193], ["Al", 0.8272, 0.9375, 0.8559], ["O", 0.1258, 0.7805, 0.5583], ["O", 0.8859, 0.6975, 0.633], ["O", 0.2454, 0.619, 0.448], ["Hf", 0.3979, 0.9621, 0.2273], ["O", 0.5418, 0.0151, 0.5989], ["O", 0.7271, 0.8133, 0.787], ["O", 0.0036, 0.9356, 0.132], ["O", 0.9542, 0.041, 0.843], ["Al", 0.8086, 0.3153, 0.6088], ["Al", 0.2206, 0.1593, 0.5703], ["O", 0.2333, 0.2651, 0.001], ["O", 0.8951, 0.5557, 0.841], ["O", 0.3314, 0.5723, 0.2355], ["O", 0.5383, 0.1789, 0.8003], ["O", 0.717, 0.3783, 0.4837], ["Al", 0.7154, 0.6952, 0.6295], ["Al", 0.615, 0.9177, 0.7147], ["O", 0.8987, 0.4537, 0.5786], ["Al", 0.2536, 0.1276, 0.0798], ["Al", 0.1443, 0.8503, 0.1416], ["O", 0.539, 0.4249, 0.1146], ["Al", 0.8229, 0.04, 0.603], ["O", 0.6738, 0.4044, 0.9154], ["Al", 0.5934, 0.6204, 0.3807], ["Al", 0.9804, 0.7134, 0.301], ["O", 0.7737, 0.9704, 0.0032], ["O", 0.2909, 0.1183, 0.4382], ["Al", 0.1674, 0.7601, 0.8741], ["O", 0.1254, 0.4125, 0.3013], ["Al", 0.8345, 0.9379, 0.3593], ["O", 0.1721, 0.7422, 0.0307], ["O", 0.3519, 0.786, 0.1872], ["O", 0.5225, 0.4749, 0.3737], ["Al", 0.6771, 0.2423, 0.8658], ["O", 0.7392, 0.0263, 0.7381], ["Al", 0.5639, 0.3673, 0.4821], ["O", 0.7727, 0.918, 0.2176], ["Al", 0.079, 0.0072, 0.7448], ["O", 0.3589, 0.8628, 0.6201], ["Al", 0.2718, 0.2066, 0.8435], ["Al", 0.9714, 0.8105, 0.5624], ["O", 0.9233, 0.8159, 0.4098], ["O", 0.4952, 0.9412, 0.8249], ["O", 0.8524, 0.1657, 0.1612], ["O", 0.9325, 0.0653, 0.3471], ["Al", 0.5674, 0.5129, 0.9926], ["Al", 0.9795, 0.2107, 0.8389], ["O", 0.3209, 0.5894, 0.6973], ["O", 0.4562, 0.6321, 0.0068], ["O", 0.5383, 0.213, 0.5071], ["O", 0.9506, 0.2793, 0.6961], ["O", 0.4825, 0.4839, 0.8409], ["Al", 0.9762, 0.4373, 0.2662], ["Al", 0.6168, 0.4534, 0.7551], ["O", 0.6883, 0.5946, 0.7489], ["O", 0.3451, 0.0945, 0.9337], ["O", 0.8912, 0.4743, 0.1308], ["Al", 0.3731, 0.5977, 0.8657], ["Hf", 0.3488, 0.4187, 0.6633], ["O", 0.1171, 0.1641, 0.1873], ["Al", 0.5022, 0.067, 0.9365], ["Al", 0.4931, 0.1561, 0.6516], ["Al", 0.8299, 0.1961, 0.3579], ["O", 0.5191, 0.993, 0.0977], ["O", 0.8888, 0.7954, 0.9338], ["O", 0.8231, 0.1788, 0.5276], ["O", 0.4727, 0.7186, 0.406], ["O", 0.6241, 0.1607, 0.9945], ["O", 0.0978, 0.6768, 0.762], ["O", 0.9328, 0.5693, 0.3508], ["Al", 0.2568, 0.4802, 0.3664], ["Al", 0.8179, 0.4965, 0.445], ["O", 0.1864, 0.9092, 0.8133], ["Al", 0.9832, 0.0833, 0.1939], ["Al", 0.1832, 0.4016, 0.9424], ["O", 0.7227, 0.6042, 0.0028], ["O", 0.9494, 0.9478, 0.6349], ["O", 0.3278, 0.7484, 0.8546], ["Hf", 0.6961, 0.072, 0.1352], ["O", 0.1123, 0.2558, 0.508], ["O", 0.8941, 0.7217, 0.1665], ["O", 0.0292, 0.3604, 0.9243], ["O", 0.1297, 0.1561, 0.7929], ["O", 0.5976, 0.8001, 0.6015], ["O", 0.742, 0.9709, 0.483], ["O", 0.8364, 0.2472, 0.9063], ["O", 0.1638, 0.0181, 0.6058], ["Al", 0.0375, 0.3642, 0.5908], ["Al", 0.3123, 0.7199, 0.3344], ["Al", 0.7882, 0.6056, 0.1499], ["Al", 0.1952, 0.6378, 0.607], ["O", 0.3425, 0.3568, 0.288], ["O", 0.2946, 0.3963, 0.5029], ["O", 0.5146, 0.9607, 0.375], ["O", 0.8869, 0.3429, 0.3487], ["O", 0.1018, 0.5045, 0.6281], ["O", 0.6806, 0.6109, 0.2551], ["O", 0.2494, 0.3629, 0.8025], ["Al", 0.6048, 0.0706, 0.4462], ["Al", 0.7841, 0.6815, 0.87], ["O", 0.2397, 0.9715, 0.1169], ["O", 0.702, 0.3193, 0.7201], ["Al", 0.3174, 0.6582, 0.0876], ["Al", 0.4504, 0.4519, 0.232], ["Al", 0.9778, 0.5837, 0.7076], ["Al", 0.2313, 0.8986, 0.53], ["Hf", 0.2253, 0.2303, 0.3208], ["Hf", 0.8595, 0.4215, 0.9577], ["O", 0.1281, 0.7518, 0.2682], ["O", 0.3483, 0.1396, 0.2091]]}, "structure_after_r2scan": {"lattice_angstrom": [[11.219, -0.134, -0.188], [-0.134, 11.255, 0.009], [-0.188, 0.009, 10.781]], "sites_fractional": [["O", 0.5223, 0.4309, 0.6139], ["Al", 0.3492, 0.8815, 0.7857], ["O", 0.6861, 0.6262, 0.5114], ["O", 0.3431, 0.2045, 0.6802], ["Al", 0.8713, 0.8577, 0.0919], ["O", 0.2551, 0.5382, 0.9672], ["Al", 0.471, 0.858, 0.4976], ["O", 0.3057, 0.8727, 0.392], ["O", 0.6881, 0.1324, 0.3152], ["Al", 0.8381, 0.9411, 0.8559], ["O", 0.1247, 0.7748, 0.5535], ["O", 0.878, 0.7005, 0.6407], ["O", 0.2472, 0.615, 0.4425], ["Hf", 0.4022, 0.9636, 0.2249], ["O", 0.549, 0.0253, 0.6012], ["O", 0.7285, 0.8172, 0.7894], ["O", 0.0087, 0.9325, 0.1453], ["O", 0.9648, 0.0529, 0.8472], ["Al", 0.8, 0.3216, 0.5933], ["Al", 0.212, 0.1502, 0.5885], ["O", 0.218, 0.2596, 0.9998], ["O", 0.8953, 0.5569, 0.8486], ["O", 0.3299, 0.5777, 0.226], ["O", 0.542, 0.1808, 0.798], ["O", 0.7165, 0.3868, 0.4549], ["Al", 0.7043, 0.7125, 0.647], ["Al", 0.6116, 0.9262, 0.7224], ["O", 0.8713, 0.472, 0.5893], ["Al", 0.2531, 0.1317, 0.0892], ["Al", 0.1497, 0.8492, 0.1394], ["O", 0.5501, 0.4366, 0.116], ["Al", 0.8202, 0.0372, 0.6077], ["O", 0.6807, 0.4068, 0.9152], ["Al", 0.5823, 0.6239, 0.3855], ["Al", 0.9885, 0.7083, 0.3079], ["O", 0.788, 0.9726, 0.0055], ["O", 0.299, 0.112, 0.4602], ["Al", 0.1618, 0.7518, 0.8647], ["O", 0.1216, 0.4194, 0.297], ["Al", 0.8357, 0.9266, 0.3669], ["O", 0.1662, 0.7391, 0.0257], ["O", 0.3455, 0.7906, 0.1774], ["O", 0.5091, 0.4823, 0.3683], ["Al", 0.6812, 0.2452, 0.8596], ["O", 0.7423, 0.0294, 0.7471], ["Al", 0.5637, 0.3705, 0.4696], ["O", 0.7739, 0.9084, 0.2194], ["Al", 0.0786, 0.0051, 0.7462], ["O", 0.3559, 0.8724, 0.622], ["Al", 0.2739, 0.2112, 0.8441], ["Al", 0.9723, 0.8061, 0.5732], ["O", 0.9258, 0.8081, 0.4139], ["O", 0.4928, 0.9447, 0.8324], ["O", 0.8658, 0.1667, 0.1815], ["O", 0.9348, 0.0536, 0.3658], ["Al", 0.5728, 0.5224, 0.9882], ["Al", 0.9817, 0.2188, 0.8212], ["O", 0.3138, 0.5784, 0.6899], ["O", 0.4572, 0.634, 0.0036], ["O", 0.5376, 0.2182, 0.4958], ["O", 0.9467, 0.2778, 0.6681], ["O", 0.4855, 0.4851, 0.8371], ["Al", 0.9713, 0.4309, 0.285], ["Al", 0.6195, 0.4576, 0.7515], ["O", 0.6845, 0.6018, 0.7619], ["O", 0.3511, 0.1076, 0.9395], ["O", 0.8819, 0.4615, 0.1446], ["Al", 0.3717, 0.5926, 0.8577], ["Hf", 0.3504, 0.4126, 0.6523], ["O", 0.1269, 0.1587, 0.2084], ["Al", 0.5051, 0.0769, 0.9372], ["Al", 0.4911, 0.1614, 0.6432], ["Al", 0.8386, 0.1859, 0.3585], ["O", 0.5264, 0.9972, 0.0972], ["O", 0.8979, 0.7995, 0.9348], ["O", 0.792, 0.1718, 0.5274], ["O", 0.4692, 0.7249, 0.3977], ["O", 0.6361, 0.1645, 0.996], ["O", 0.0939, 0.6599, 0.7513], ["O", 0.9331, 0.566, 0.3635], ["Al", 0.2575, 0.4825, 0.3506], ["Al", 0.7939, 0.531, 0.4483], ["O", 0.184, 0.9047, 0.8144], ["Al", 0.9935, 0.0777, 0.212], ["Al", 0.1833, 0.4008, 0.9395], ["O", 0.7206, 0.6136, 0.0136], ["O", 0.9424, 0.9407, 0.6496], ["O", 0.3221, 0.742, 0.8493], ["Hf", 0.703, 0.0663, 0.1349], ["O", 0.1241, 0.2478, 0.5031], ["O", 0.8965, 0.7152, 0.1707], ["O", 0.0302, 0.3629, 0.9084], ["O", 0.1369, 0.1601, 0.765], ["O", 0.5816, 0.8074, 0.6127], ["O", 0.7422, 0.9572, 0.4881], ["O", 0.8408, 0.2498, 0.894], ["O", 0.1495, 0.0071, 0.5982], ["Al", 0.0239, 0.3556, 0.5454], ["Al", 0.3065, 0.7212, 0.3286], ["Al", 0.7909, 0.5971, 0.1627], ["Al", 0.1844, 0.6267, 0.5986], ["O", 0.3329, 0.36, 0.2572], ["O", 0.3019, 0.386, 0.4809], ["O", 0.518, 0.9636, 0.3764], ["O", 0.9256, 0.3222, 0.3943], ["O", 0.0869, 0.4956, 0.5997], ["O", 0.7067, 0.5933, 0.2926], ["O", 0.2576, 0.365, 0.8029], ["Al", 0.614, 0.0744, 0.4495], ["Al", 0.7903, 0.6828, 0.8762], ["O", 0.239, 0.9749, 0.1114], ["O", 0.6984, 0.3257, 0.71], ["Al", 0.3157, 0.6622, 0.0766], ["Al", 0.444, 0.4569, 0.2175], ["Al", 0.9629, 0.5694, 0.6961], ["Al", 0.2278, 0.8975, 0.5258], ["Hf", 0.2418, 0.2312, 0.342], ["Hf", 0.8644, 0.4179, 0.9585], ["O", 0.1335, 0.7492, 0.2697], ["O", 0.3566, 0.1365, 0.2193]]}, "run_times": ["r²SCAN and HSE06 on the channel's crystal in our DFT code (4 atoms): 11 s on 16 vCPUs (Intel Xeon).", "melt and quench of the insulator on the channel with PET-MAD, 10 runs (302 atoms): 782 to 4,257 s each on 16 vCPUs (AMD EPYC, Intel Xeon).", "r²SCAN relaxation of the stack in our DFT code, 10 runs (392 atoms): 305 to 552 s each on 16 vCPUs (AMD EPYC, Intel Xeon).", "melt, quench and vibrations of the glass with PET-MAD, on its energy's gradient, 6 runs (120 atoms): 5,559 to 5,728 s each on 4 vCPUs (AMD EPYC).", "r²SCAN relaxation of the glass in our DFT code, 6 runs (120 atoms): 136 to 316 s each on 16 vCPUs (AMD EPYC, Intel Xeon).", "levels of the glass in our DFT code, once with HSE06 and twice with dielectric-dependent PBE0, 6 runs (120 atoms): 265 to 451 s each on 16 vCPUs (AMD EPYC, Intel Xeon)."]}